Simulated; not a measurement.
{"material": "amorphous Y₀.₉Ta₀.₁O₁.₆ on GaN", "family": "amorphous insulators on GaN and silicon carbide", "design": {"channel": "GaN", "host": "Y", "guest": "Ta", "share": 0.1, "nitrogen": 0}, "what": "one periodic stack of amorphous Y₀.₉Ta₀.₁O₁.₆ and GaN(0001), with two interfaces", "formula": "Ga120Ta4Y36H18N120O73", "method": "Quenched from the melt with the learned potential PET-MAD, and partly relaxed in r²SCAN with the channel's inner planes held. The barriers use this stack's line-up, HSE06 edges for the channel, and dielectric-dependent PBE0 edges for the vibrating glass. The channel is two mirrored halves, whose backs are capped with hydrogen and face each other across a gap.", "check_against_measurements": {"summary": "Barriers for holes were compared with 18 photoemission values from three groups, mostly of simple oxides on GaN. A change of insulator within one group's values was 0.63 eV off, against 1.03 eV for predicting no change, but among the metal oxides alone it was hardly better than predicting no change. Barriers for electrons failed the same check (1.6 eV off, no better than no change), and oxynitrides, the interface's own dipole and the other properties are unchecked.", "properties": {"barrier for holes": {"bar": "missed, with an error in a change of 0.63 eV, where 0.5 was allowed and predicting no change gives 1.03", "least_change_taken_as_resolved": "0.65 eV"}}, "failed": {"barrier for electrons": "an error in a change of 1.63 eV, against a bar of 0.50 and 1.60 for predicting no change"}}, "known_limit": "Against 12 measured cases on GaN and SiC, ten of this method's conduction edges were within about 0.8 eV, as often high as low. MgO's was about 3 eV too low, and that of an oxide of Al and Ti 1.5 eV too high. So a change in the barrier for electrons between insulators was no better than predicting none.", "caveats": ["By our own rule, a cell is partly crystallised if its cations' strongest Bragg peak is over half a perfect crystal's. Glassy ones have 0.15 to 0.4 of it, and some lie between.", "The hybrid's gaps of these glasses can miss those of real films by about 2 eV either way. Silica's is 9.9 eV against a measured 8.9 (Afanas'ev and Stesmans, 2000), and MgO's barriers on GaN are 2.3 eV for holes and 0.1 for electrons, against a measured 1.2 and 2.8 (Supardan and colleagues, 2019)."], "quench_ps": 13.8, "partly_crystallised": false, "strongest_bragg_peak_of_the_cations": 0.351, "barriers_ev": {"electrons": 1.606, "holes": 0.974}, "r2scan_gap_at_one_k_point_ev": 2.055, "largest_force_left_ev_angstrom": 0.075, "structure_from_learned_potential": {"lattice_angstrom": [[9.567, 5.524, 0.0], [-9.567, 5.524, 0.0], [0.0, 0.0, 46.697]], "sites_fractional": [["Ga", 0.9918, 0.496, 0.6023], ["Ga", 0.1611, 0.8345, 0.5996], ["Ga", 0.9972, 0.0023, 0.6017], ["Ga", 0.1632, 0.3334, 0.6], ["Ga", 0.3233, 0.6617, 0.6034], ["Ga", 0.3309, 0.1694, 0.6], ["Ga", 0.4908, 0.5041, 0.5991], ["Ga", 0.6672, 0.8342, 0.6036], ["Ga", 0.4957, 0.002, 0.6022], ["Ga", 0.6614, 0.3336, 0.601], ["Ga", 0.8261, 0.661, 0.6008], ["Ga", 0.8303, 0.1668, 0.6023], ["N", 0.1605, 0.666, 0.5885], ["N", 0.3303, 0.0, 0.5871], ["N", 0.1639, 0.1666, 0.587], ["N", 0.3247, 0.5019, 0.5861], ["N", 0.4948, 0.8317, 0.5903], ["N", 0.4957, 0.3367, 0.5871], ["N", 0.6625, 0.6683, 0.5871], ["N", 0.8292, 0.0003, 0.5877], ["N", 0.6618, 0.1651, 0.5881], ["N", 0.8289, 0.4976, 0.5866], ["N", 0.9939, 0.8324, 0.5877], ["N", 0.9959, 0.3329, 0.5873], ["Ga", 0.166, 0.6659, 0.5459], ["Ga", 0.3335, 1.0, 0.5452], ["Ga", 0.1661, 0.1665, 0.5452], ["Ga", 0.332, 0.5005, 0.5448], ["Ga", 0.4995, 0.8327, 0.5467], ["Ga", 0.4999, 0.3339, 0.5452], ["Ga", 0.6665, 0.6676, 0.5454], ["Ga", 0.8325, 1.0, 0.5459], ["Ga", 0.6664, 0.1664, 0.5458], ["Ga", 0.8332, 0.4998, 0.5453], ["Ga", 0.9988, 0.8333, 0.5455], ["Ga", 0.9992, 0.3333, 0.5456], ["N", 0.0, 0.5, 0.5315], ["N", 0.1667, 0.8333, 0.5315], ["N", 0.0, 0.0, 0.5315], ["N", 0.1667, 0.3333, 0.5315], ["N", 0.3333, 0.6667, 0.5315], ["N", 0.3333, 0.1667, 0.5315], ["N", 0.5, 0.5, 0.5315], ["N", 0.6667, 0.8333, 0.5315], ["N", 0.5, 0.0, 0.5315], ["N", 0.6667, 0.3333, 0.5315], ["N", 0.8333, 0.6667, 0.5315], ["N", 0.8333, 0.1667, 0.5315], ["Ga", 0.0, 0.5, 0.4896], ["Ga", 0.1667, 0.8333, 0.4896], ["Ga", 0.0, 0.0, 0.4896], ["Ga", 0.1667, 0.3333, 0.4896], ["Ga", 0.3333, 0.6667, 0.4896], ["Ga", 0.3333, 0.1667, 0.4896], ["Ga", 0.5, 0.5, 0.4896], ["Ga", 0.6667, 0.8333, 0.4896], ["Ga", 0.5, 0.0, 0.4896], ["Ga", 0.6667, 0.3333, 0.4896], ["Ga", 0.8333, 0.6667, 0.4896], ["Ga", 0.8333, 0.1667, 0.4896], ["N", 0.1667, 0.6667, 0.4759], ["N", 0.3333, 1.0, 0.4759], ["N", 0.1667, 0.1667, 0.4759], ["N", 0.3333, 0.5, 0.4759], ["N", 0.5, 0.8333, 0.4759], ["N", 0.5, 0.3333, 0.4759], ["N", 0.6667, 0.6667, 0.4759], ["N", 0.8333, 1.0, 0.4759], ["N", 0.6667, 0.1667, 0.4759], ["N", 0.8333, 0.5, 0.4759], ["N", 0.0, 0.8333, 0.4759], ["N", 1.0, 0.3333, 0.4759], ["Ga", 0.1667, 0.6667, 0.434], ["Ga", 0.3333, 1.0, 0.434], ["Ga", 0.1667, 0.1667, 0.434], ["Ga", 0.3333, 0.5, 0.434], ["Ga", 0.5, 0.8333, 0.434], ["Ga", 0.5, 0.3333, 0.434], ["Ga", 0.6667, 0.6667, 0.434], ["Ga", 0.8333, 1.0, 0.434], ["Ga", 0.6667, 0.1667, 0.434], ["Ga", 0.8333, 0.5, 0.434], ["Ga", 0.0, 0.8333, 0.434], ["Ga", 1.0, 0.3333, 0.434], ["N", 0.0, 0.5, 0.4203], ["N", 0.1667, 0.8333, 0.4203], ["N", 0.0, 0.0, 0.4203], ["N", 0.1667, 0.3333, 0.4203], ["N", 0.3333, 0.6667, 0.4203], ["N", 0.3333, 0.1667, 0.4203], ["N", 0.5, 0.5, 0.4203], ["N", 0.6667, 0.8333, 0.4203], ["N", 0.5, 0.0, 0.4203], ["N", 0.6667, 0.3333, 0.4203], ["N", 0.8333, 0.6667, 0.4203], ["N", 0.8333, 0.1667, 0.4203], ["Ga", 0.0, 0.5, 0.3784], ["Ga", 0.1667, 0.8333, 0.3784], ["Ga", 0.0, 0.0, 0.3784], ["Ga", 0.1667, 0.3333, 0.3784], ["Ga", 0.3333, 0.6667, 0.3784], ["Ga", 0.3333, 0.1667, 0.3784], ["Ga", 0.5, 0.5, 0.3784], ["Ga", 0.6667, 0.8333, 0.3784], ["Ga", 0.5, 0.0, 0.3784], ["Ga", 0.6667, 0.3333, 0.3784], ["Ga", 0.8333, 0.6667, 0.3784], ["Ga", 0.8333, 0.1667, 0.3784], ["N", 0.1667, 0.6667, 0.3647], ["N", 0.3333, 1.0, 0.3647], ["N", 0.1667, 0.1667, 0.3647], ["N", 0.3333, 0.5, 0.3647], ["N", 0.5, 0.8333, 0.3647], ["N", 0.5, 0.3333, 0.3647], ["N", 0.6667, 0.6667, 0.3647], ["N", 0.8333, 1.0, 0.3647], ["N", 0.6667, 0.1667, 0.3647], ["N", 0.8333, 0.5, 0.3647], ["N", 0.0, 0.8333, 0.3647], ["N", 1.0, 0.3333, 0.3647], ["H", 0.3333, 1.0, 0.3428], ["H", 0.1667, 0.1667, 0.3428], ["H", 0.3333, 0.5, 0.3428], ["H", 0.5, 0.8333, 0.3428], ["H", 0.6667, 0.6667, 0.3428], ["H", 0.6667, 0.1667, 0.3428], ["H", 0.8333, 0.5, 0.3428], ["H", 0.0, 0.8333, 0.3428], ["H", 1.0, 0.3333, 0.3428], ["Ga", 0.0077, 0.5117, 0.0003], ["Ga", 0.1729, 0.8353, 0.9983], ["Ga", 0.0031, 0.0022, 0.0074], ["Ga", 0.1618, 0.3344, 0.996], ["Ga", 0.3343, 0.6628, 0.9985], ["Ga", 0.3341, 0.1674, 0.0022], ["Ga", 0.5022, 0.4939, 0.999], ["Ga", 0.6608, 0.826, 0.0012], ["Ga", 0.4971, 0.9999, 0.0005], ["Ga", 0.6805, 0.3347, 0.9985], ["Ga", 0.8329, 0.6649, 0.9979], ["Ga", 0.8315, 0.1666, 0.002], ["N", 0.1759, 0.6742, 0.0145], ["N", 0.3313, 0.9994, 0.0149], ["N", 0.166, 0.1725, 0.0142], ["N", 0.3328, 0.4937, 0.0122], ["N", 0.4991, 0.8329, 0.0135], ["N", 0.5078, 0.3309, 0.0132], ["N", 0.6673, 0.6642, 0.0134], ["N", 0.8317, 0.997, 0.0135], ["N", 0.6655, 0.1641, 0.0142], ["N", 0.8384, 0.5059, 0.0142], ["N", 0.0017, 0.833, 0.0123], ["N", 0.9983, 0.3353, 0.013], ["Ga", 0.1685, 0.668, 0.0556], ["Ga", 0.3327, 0.9991, 0.056], ["Ga", 0.1685, 0.1701, 0.0564], ["Ga", 0.3331, 0.499, 0.0545], ["Ga", 0.4987, 0.8329, 0.0554], ["Ga", 0.5022, 0.3337, 0.0552], ["Ga", 0.6668, 0.6656, 0.0553], ["Ga", 0.8315, 0.9995, 0.0565], ["Ga", 0.6657, 0.1668, 0.0558], ["Ga", 0.834, 0.5005, 0.0554], ["Ga", 0.0004, 0.8306, 0.0557], ["Ga", 0.001, 0.3346, 0.0551], ["N", 0.0, 0.5, 0.0693], ["N", 0.1667, 0.8333, 0.0693], ["N", 0.0, 0.0, 0.0693], ["N", 0.1667, 0.3333, 0.0693], ["N", 0.3333, 0.6667, 0.0693], ["N", 0.3333, 0.1667, 0.0693], ["N", 0.5, 0.5, 0.0693], ["N", 0.6667, 0.8333, 0.0693], ["N", 0.5, 0.0, 0.0693], ["N", 0.6667, 0.3333, 0.0693], ["N", 0.8333, 0.6667, 0.0693], ["N", 0.8333, 0.1667, 0.0693], ["Ga", 0.0, 0.5, 0.1112], ["Ga", 0.1667, 0.8333, 0.1112], ["Ga", 0.0, 0.0, 0.1112], ["Ga", 0.1667, 0.3333, 0.1112], ["Ga", 0.3333, 0.6667, 0.1112], ["Ga", 0.3333, 0.1667, 0.1112], ["Ga", 0.5, 0.5, 0.1112], ["Ga", 0.6667, 0.8333, 0.1112], ["Ga", 0.5, 0.0, 0.1112], ["Ga", 0.6667, 0.3333, 0.1112], ["Ga", 0.8333, 0.6667, 0.1112], ["Ga", 0.8333, 0.1667, 0.1112], ["N", 0.1667, 0.6667, 0.1249], ["N", 0.3333, 1.0, 0.1249], ["N", 0.1667, 0.1667, 0.1249], ["N", 0.3333, 0.5, 0.1249], ["N", 0.5, 0.8333, 0.1249], ["N", 0.5, 0.3333, 0.1249], ["N", 0.6667, 0.6667, 0.1249], ["N", 0.8333, 1.0, 0.1249], ["N", 0.6667, 0.1667, 0.1249], ["N", 0.8333, 0.5, 0.1249], ["N", 0.0, 0.8333, 0.1249], ["N", 1.0, 0.3333, 0.1249], ["Ga", 0.1667, 0.6667, 0.1669], ["Ga", 0.3333, 1.0, 0.1669], ["Ga", 0.1667, 0.1667, 0.1669], ["Ga", 0.3333, 0.5, 0.1669], ["Ga", 0.5, 0.8333, 0.1669], ["Ga", 0.5, 0.3333, 0.1669], ["Ga", 0.6667, 0.6667, 0.1669], ["Ga", 0.8333, 1.0, 0.1669], ["Ga", 0.6667, 0.1667, 0.1669], ["Ga", 0.8333, 0.5, 0.1669], ["Ga", 0.0, 0.8333, 0.1669], ["Ga", 1.0, 0.3333, 0.1669], ["N", 0.0, 0.5, 0.1806], ["N", 0.1667, 0.8333, 0.1806], ["N", 0.0, 0.0, 0.1806], ["N", 0.1667, 0.3333, 0.1806], ["N", 0.3333, 0.6667, 0.1806], ["N", 0.3333, 0.1667, 0.1806], ["N", 0.5, 0.5, 0.1806], ["N", 0.6667, 0.8333, 0.1806], ["N", 0.5, 0.0, 0.1806], ["N", 0.6667, 0.3333, 0.1806], ["N", 0.8333, 0.6667, 0.1806], ["N", 0.8333, 0.1667, 0.1806], ["Ga", 0.0, 0.5, 0.2225], ["Ga", 0.1667, 0.8333, 0.2225], ["Ga", 0.0, 0.0, 0.2225], ["Ga", 0.1667, 0.3333, 0.2225], ["Ga", 0.3333, 0.6667, 0.2225], ["Ga", 0.3333, 0.1667, 0.2225], ["Ga", 0.5, 0.5, 0.2225], ["Ga", 0.6667, 0.8333, 0.2225], ["Ga", 0.5, 0.0, 0.2225], ["Ga", 0.6667, 0.3333, 0.2225], ["Ga", 0.8333, 0.6667, 0.2225], ["Ga", 0.8333, 0.1667, 0.2225], ["N", 0.1667, 0.6667, 0.2362], ["N", 0.3333, 1.0, 0.2362], ["N", 0.1667, 0.1667, 0.2362], ["N", 0.3333, 0.5, 0.2362], ["N", 0.5, 0.8333, 0.2362], ["N", 0.5, 0.3333, 0.2362], ["N", 0.6667, 0.6667, 0.2362], ["N", 0.8333, 1.0, 0.2362], ["N", 0.6667, 0.1667, 0.2362], ["N", 0.8333, 0.5, 0.2362], ["N", 0.0, 0.8333, 0.2362], ["N", 1.0, 0.3333, 0.2362], ["H", 0.3333, 1.0, 0.258], ["H", 0.1667, 0.1667, 0.258], ["H", 0.3333, 0.5, 0.258], ["H", 0.5, 0.8333, 0.258], ["H", 0.6667, 0.6667, 0.258], ["H", 0.6667, 0.1667, 0.258], ["H", 0.8333, 0.5, 0.258], ["H", 0.0, 0.8333, 0.258], ["H", 1.0, 0.3333, 0.258], ["O", 0.8093, 0.1409, 0.9615], ["Y", 0.0142, 0.2085, 0.79], ["Y", 0.6549, 0.2117, 0.7669], ["O", 0.1214, 0.3161, 0.9574], ["Y", 0.4654, 0.6444, 0.8569], ["O", 0.9467, 0.9969, 0.6998], ["Y", 0.0027, 0.8319, 0.9317], ["O", 0.9784, 0.4939, 0.6416], ["O", 0.8399, 0.182, 0.6416], ["O", 0.0491, 0.538, 0.9062], ["O", 0.5247, 0.9762, 0.783], ["O", 0.6591, 0.3774, 0.6992], ["O", 0.6095, 0.572, 0.9013], ["Ta", 0.3088, 0.4735, 0.6679], ["Y", 0.4773, 0.3215, 0.8826], ["O", 0.4683, 0.4346, 0.8453], ["O", 0.3353, 0.1495, 0.6395], ["O", 0.847, 0.6694, 0.8161], ["Y", 0.1314, 0.2024, 0.9183], ["O", 0.9572, 0.505, 0.7005], ["O", 0.594, 0.8971, 0.7125], ["Y", 0.5439, 0.6598, 0.7316], ["O", 0.1553, 0.946, 0.8218], ["Y", 0.4434, 0.5706, 0.9277], ["O", 0.8351, 0.1737, 0.762], ["O", 0.1484, 0.3923, 0.6932], ["O", 0.7029, 0.6602, 0.699], ["O", 0.9703, 0.2487, 0.8999], ["O", 0.4726, 0.114, 0.7401], ["Y", 0.6851, 0.473, 0.9347], ["O", 0.5126, 0.4548, 0.7496], ["O", 0.6941, 0.097, 0.8517], ["Y", 0.5059, 0.95, 0.8785], ["O", 0.2378, 0.5134, 0.8461], ["O", 0.7028, 0.4142, 0.8783], ["O", 0.1744, 0.3368, 0.6397], ["O", 0.4142, 0.6337, 0.6922], ["Y", 0.7793, 0.6519, 0.8616], ["O", 0.4954, 0.6367, 0.8069], ["Ta", 0.7665, 0.9836, 0.9394], ["O", 0.5023, 0.2302, 0.9232], ["O", 0.6526, 0.3353, 0.6401], ["Ta", 0.3129, 0.001, 0.6617], ["O", 0.6753, 0.8374, 0.6435], ["O", 0.3964, 0.3825, 0.6858], ["O", 0.3294, 0.9138, 0.908], ["O", 0.6971, 0.7995, 0.854], ["O", 0.3164, 0.3769, 0.899], ["O", 0.0997, 0.1092, 0.8705], ["Y", 0.4545, 0.2808, 0.7187], ["O", 0.4633, 0.5163, 0.638], ["Y", 0.8045, 0.327, 0.6684], ["Y", 0.2246, 0.3086, 0.8455], ["Y", 0.9483, 0.3636, 0.9386], ["O", 0.0281, 0.0501, 0.7593], ["Y", 0.6844, 0.28, 0.8412], ["O", 0.6956, 0.9787, 0.9039], ["O", 0.4088, 0.7102, 0.8988], ["O", 0.4735, 0.0141, 0.9619], ["O", 0.2756, 0.0727, 0.6964], ["O", 0.5274, 0.4849, 0.9604], ["O", 0.8589, 0.2022, 0.7016], ["O", 0.0576, 0.5497, 0.9631], ["Y", 0.6131, 0.486, 0.6627], ["O", 0.585, 0.2914, 0.802], ["O", 0.2597, 0.3342, 0.7994], ["O", 0.3516, 0.6528, 0.9598], ["Y", 0.5024, 0.8284, 0.6673], ["Y", 0.9849, 0.3749, 0.731], ["Y", 0.108, 0.6604, 0.6706], ["Y", 0.8367, 0.5879, 0.7223], ["Y", 0.6356, 0.8654, 0.8025], ["O", 0.0004, 0.7683, 0.6935], ["O", 0.3805, 0.6905, 0.7536], ["Y", 0.3409, 0.9191, 0.8118], ["O", 0.2933, 0.1434, 0.9643], ["O", 0.1924, 0.0372, 0.916], ["Y", 0.0812, 0.943, 0.7237], ["O", 0.8303, 0.4346, 0.7558], ["O", 0.1668, 0.8504, 0.6413], ["Y", 0.0017, 0.1786, 0.668], ["O", 0.3192, 0.8534, 0.69], ["O", 0.7092, 0.8242, 0.7615], ["O", 0.8392, 0.6692, 0.9582], ["O", 0.1806, 0.8493, 0.9581], ["Y", 0.1742, 0.9647, 0.869], ["O", 0.8669, 0.9956, 0.8126], ["O", 0.4242, 0.1061, 0.8605], ["Y", 0.9577, 0.5704, 0.7925], ["Y", 0.864, 0.0529, 0.8594], ["Y", 0.8087, 0.0105, 0.7318], ["Y", 0.2297, 0.699, 0.9298], ["Y", 0.2747, 0.5747, 0.7928], ["O", 0.9714, 0.7825, 0.8866], ["Y", 0.4922, 0.4345, 0.7968], ["O", 0.9964, 0.0098, 0.6408], ["O", 0.7524, 0.3577, 0.9616], ["O", 0.937, 0.9888, 0.9372], ["Y", 0.0305, 0.4336, 0.8649], ["O", 0.0739, 0.4273, 0.7748], ["O", 0.897, 0.4411, 0.8318], ["Ta", 0.3617, 0.0588, 0.9379], ["O", 0.3029, 0.6458, 0.6443], ["O", 0.1875, 0.713, 0.799], ["O", 0.8048, 0.6444, 0.6399], ["O", 0.0085, 0.2527, 0.8369], ["Y", 0.8576, 0.8237, 0.6662], ["O", 0.4729, 0.9977, 0.644], ["O", 0.6537, 0.8259, 0.9607], ["Y", 0.9608, 0.8751, 0.7936], ["O", 0.4387, 0.8307, 0.8392], ["O", 0.9814, 0.7564, 0.756], ["Y", 0.422, 0.8883, 0.7351]]}, "structure_after_r2scan": {"lattice_angstrom": [[9.567, 5.524, 0.0], [-9.567, 5.524, 0.0], [0.0, 0.0, 46.697]], "sites_fractional": [["Ga", 0.994, 0.4962, 0.6021], ["Ga", 0.1629, 0.8339, 0.5998], ["Ga", 0.9986, 0.0015, 0.6014], ["Ga", 0.1652, 0.3329, 0.6], ["Ga", 0.3255, 0.6609, 0.6033], ["Ga", 0.3322, 0.1678, 0.6001], ["Ga", 0.4929, 0.5029, 0.599], ["Ga", 0.6692, 0.8332, 0.6033], ["Ga", 0.4973, 0.001, 0.6019], ["Ga", 0.6638, 0.3328, 0.6009], ["Ga", 0.8277, 0.6605, 0.6004], ["Ga", 0.8327, 0.1665, 0.6021], ["N", 0.1628, 0.6659, 0.5884], ["N", 0.3317, 0.9991, 0.587], ["N", 0.1658, 0.1661, 0.5869], ["N", 0.3269, 0.5014, 0.5861], ["N", 0.4966, 0.8311, 0.5901], ["N", 0.4973, 0.3353, 0.5871], ["N", 0.6639, 0.6673, 0.5869], ["N", 0.831, 0.9999, 0.5875], ["N", 0.6637, 0.1644, 0.588], ["N", 0.8308, 0.4971, 0.5865], ["N", 0.9959, 0.8319, 0.5876], ["N", 0.9982, 0.3329, 0.5873], ["Ga", 0.1662, 0.6659, 0.546], ["Ga", 0.3336, 0.9999, 0.5452], ["Ga", 0.1664, 0.1665, 0.5453], ["Ga", 0.3321, 0.5005, 0.5449], ["Ga", 0.4997, 0.8327, 0.5467], ["Ga", 0.5, 0.3338, 0.5453], ["Ga", 0.6667, 0.6676, 0.5454], ["Ga", 0.8327, 0.0, 0.5459], ["Ga", 0.6666, 0.1663, 0.5459], ["Ga", 0.8334, 0.4997, 0.5453], ["Ga", 0.9991, 0.8333, 0.5456], ["Ga", 0.9995, 0.3333, 0.5457], ["N", 0.0, 0.5, 0.5315], ["N", 0.1667, 0.8333, 0.5315], ["N", 0.0, 0.0, 0.5315], ["N", 0.1667, 0.3333, 0.5315], ["N", 0.3333, 0.6667, 0.5315], ["N", 0.3333, 0.1667, 0.5315], ["N", 0.5, 0.5, 0.5315], ["N", 0.6667, 0.8333, 0.5315], ["N", 0.5, 0.0, 0.5315], ["N", 0.6667, 0.3333, 0.5315], ["N", 0.8333, 0.6667, 0.5315], ["N", 0.8333, 0.1667, 0.5315], ["Ga", 0.0, 0.5, 0.4896], ["Ga", 0.1667, 0.8333, 0.4896], ["Ga", 0.0, 0.0, 0.4896], ["Ga", 0.1667, 0.3333, 0.4896], ["Ga", 0.3333, 0.6667, 0.4896], ["Ga", 0.3333, 0.1667, 0.4896], ["Ga", 0.5, 0.5, 0.4896], ["Ga", 0.6667, 0.8333, 0.4896], ["Ga", 0.5, 0.0, 0.4896], ["Ga", 0.6667, 0.3333, 0.4896], ["Ga", 0.8333, 0.6667, 0.4896], ["Ga", 0.8333, 0.1667, 0.4896], ["N", 0.1667, 0.6667, 0.4759], ["N", 0.3333, 1.0, 0.4759], ["N", 0.1667, 0.1667, 0.4759], ["N", 0.3333, 0.5, 0.4759], ["N", 0.5, 0.8333, 0.4759], ["N", 0.5, 0.3333, 0.4759], ["N", 0.6667, 0.6667, 0.4759], ["N", 0.8333, 1.0, 0.4759], ["N", 0.6667, 0.1667, 0.4759], ["N", 0.8333, 0.5, 0.4759], ["N", 0.0, 0.8333, 0.4759], ["N", 1.0, 0.3333, 0.4759], ["Ga", 0.1667, 0.6667, 0.434], ["Ga", 0.3333, 1.0, 0.434], ["Ga", 0.1667, 0.1667, 0.434], ["Ga", 0.3333, 0.5, 0.434], ["Ga", 0.5, 0.8333, 0.434], ["Ga", 0.5, 0.3333, 0.434], ["Ga", 0.6667, 0.6667, 0.434], ["Ga", 0.8333, 1.0, 0.434], ["Ga", 0.6667, 0.1667, 0.434], ["Ga", 0.8333, 0.5, 0.434], ["Ga", 0.0, 0.8333, 0.434], ["Ga", 1.0, 0.3333, 0.434], ["N", 0.0, 0.5, 0.4203], ["N", 0.1667, 0.8333, 0.4203], ["N", 0.0, 0.0, 0.4203], ["N", 0.1667, 0.3333, 0.4203], ["N", 0.3333, 0.6667, 0.4203], ["N", 0.3333, 0.1667, 0.4203], ["N", 0.5, 0.5, 0.4203], ["N", 0.6667, 0.8333, 0.4203], ["N", 0.5, 0.0, 0.4203], ["N", 0.6667, 0.3333, 0.4203], ["N", 0.8333, 0.6667, 0.4203], ["N", 0.8333, 0.1667, 0.4203], ["Ga", 0.0, 0.5, 0.3784], ["Ga", 0.1667, 0.8333, 0.3784], ["Ga", 0.0, 0.0, 0.3784], ["Ga", 0.1667, 0.3333, 0.3784], ["Ga", 0.3333, 0.6667, 0.3784], ["Ga", 0.3333, 0.1667, 0.3784], ["Ga", 0.5, 0.5, 0.3784], ["Ga", 0.6667, 0.8333, 0.3784], ["Ga", 0.5, 0.0, 0.3784], ["Ga", 0.6667, 0.3333, 0.3784], ["Ga", 0.8333, 0.6667, 0.3784], ["Ga", 0.8333, 0.1667, 0.3784], ["N", 0.1667, 0.6667, 0.3647], ["N", 0.3333, 1.0, 0.3647], ["N", 0.1667, 0.1667, 0.3647], ["N", 0.3333, 0.5, 0.3647], ["N", 0.5, 0.8333, 0.3647], ["N", 0.5, 0.3333, 0.3647], ["N", 0.6667, 0.6667, 0.3647], ["N", 0.8333, 1.0, 0.3647], ["N", 0.6667, 0.1667, 0.3647], ["N", 0.8333, 0.5, 0.3647], ["N", 0.0, 0.8333, 0.3647], ["N", 1.0, 0.3333, 0.3647], ["H", 0.3333, 1.0, 0.3428], ["H", 0.1667, 0.1667, 0.3428], ["H", 0.3333, 0.5, 0.3428], ["H", 0.5, 0.8333, 0.3428], ["H", 0.6667, 0.6667, 0.3428], ["H", 0.6667, 0.1667, 0.3428], ["H", 0.8333, 0.5, 0.3428], ["H", 0.0, 0.8333, 0.3428], ["H", 1.0, 0.3333, 0.3428], ["Ga", 0.0091, 0.5126, 0.9994], ["Ga", 0.1753, 0.8359, 0.9981], ["Ga", 0.0046, 0.0028, 0.0067], ["Ga", 0.1639, 0.3349, 0.9956], ["Ga", 0.3368, 0.6629, 0.998], ["Ga", 0.3359, 0.1681, 0.0015], ["Ga", 0.5034, 0.4947, 0.9989], ["Ga", 0.6626, 0.827, 0.0008], ["Ga", 0.499, 0.9999, 0.0001], ["Ga", 0.6823, 0.3347, 0.9983], ["Ga", 0.8344, 0.6656, 0.998], ["Ga", 0.8333, 0.1675, 0.0014], ["N", 0.1776, 0.6742, 0.014], ["N", 0.3338, 0.0004, 0.0146], ["N", 0.1681, 0.1728, 0.0138], ["N", 0.3342, 0.4941, 0.0122], ["N", 0.5007, 0.8331, 0.0133], ["N", 0.5094, 0.3315, 0.013], ["N", 0.6687, 0.665, 0.0133], ["N", 0.8334, 0.9979, 0.0134], ["N", 0.6673, 0.164, 0.014], ["N", 0.8402, 0.5063, 0.014], ["N", 0.004, 0.8338, 0.0122], ["N", 0.0005, 0.3363, 0.0126], ["Ga", 0.1688, 0.6679, 0.0552], ["Ga", 0.3331, 0.9993, 0.0557], ["Ga", 0.1688, 0.1703, 0.0561], ["Ga", 0.3332, 0.499, 0.0544], ["Ga", 0.4987, 0.8329, 0.0552], ["Ga", 0.5024, 0.3337, 0.0549], ["Ga", 0.6669, 0.6656, 0.0552], ["Ga", 0.8317, 0.9997, 0.0563], ["Ga", 0.6658, 0.1667, 0.0556], ["Ga", 0.8342, 0.5006, 0.0552], ["Ga", 0.0006, 0.8308, 0.0555], ["Ga", 0.0012, 0.3348, 0.0548], ["N", 0.0, 0.5, 0.0693], ["N", 0.1667, 0.8333, 0.0693], ["N", 0.0, 0.0, 0.0693], ["N", 0.1667, 0.3333, 0.0693], ["N", 0.3333, 0.6667, 0.0693], ["N", 0.3333, 0.1667, 0.0693], ["N", 0.5, 0.5, 0.0693], ["N", 0.6667, 0.8333, 0.0693], ["N", 0.5, 0.0, 0.0693], ["N", 0.6667, 0.3333, 0.0693], ["N", 0.8333, 0.6667, 0.0693], ["N", 0.8333, 0.1667, 0.0693], ["Ga", 0.0, 0.5, 0.1112], ["Ga", 0.1667, 0.8333, 0.1112], ["Ga", 0.0, 0.0, 0.1112], ["Ga", 0.1667, 0.3333, 0.1112], ["Ga", 0.3333, 0.6667, 0.1112], ["Ga", 0.3333, 0.1667, 0.1112], ["Ga", 0.5, 0.5, 0.1112], ["Ga", 0.6667, 0.8333, 0.1112], ["Ga", 0.5, 0.0, 0.1112], ["Ga", 0.6667, 0.3333, 0.1112], ["Ga", 0.8333, 0.6667, 0.1112], ["Ga", 0.8333, 0.1667, 0.1112], ["N", 0.1667, 0.6667, 0.1249], ["N", 0.3333, 1.0, 0.1249], ["N", 0.1667, 0.1667, 0.1249], ["N", 0.3333, 0.5, 0.1249], ["N", 0.5, 0.8333, 0.1249], ["N", 0.5, 0.3333, 0.1249], ["N", 0.6667, 0.6667, 0.1249], ["N", 0.8333, 1.0, 0.1249], ["N", 0.6667, 0.1667, 0.1249], ["N", 0.8333, 0.5, 0.1249], ["N", 0.0, 0.8333, 0.1249], ["N", 1.0, 0.3333, 0.1249], ["Ga", 0.1667, 0.6667, 0.1669], ["Ga", 0.3333, 1.0, 0.1669], ["Ga", 0.1667, 0.1667, 0.1669], ["Ga", 0.3333, 0.5, 0.1669], ["Ga", 0.5, 0.8333, 0.1669], ["Ga", 0.5, 0.3333, 0.1669], ["Ga", 0.6667, 0.6667, 0.1669], ["Ga", 0.8333, 1.0, 0.1669], ["Ga", 0.6667, 0.1667, 0.1669], ["Ga", 0.8333, 0.5, 0.1669], ["Ga", 0.0, 0.8333, 0.1669], ["Ga", 1.0, 0.3333, 0.1669], ["N", 0.0, 0.5, 0.1806], ["N", 0.1667, 0.8333, 0.1806], ["N", 0.0, 0.0, 0.1806], ["N", 0.1667, 0.3333, 0.1806], ["N", 0.3333, 0.6667, 0.1806], ["N", 0.3333, 0.1667, 0.1806], ["N", 0.5, 0.5, 0.1806], ["N", 0.6667, 0.8333, 0.1806], ["N", 0.5, 0.0, 0.1806], ["N", 0.6667, 0.3333, 0.1806], ["N", 0.8333, 0.6667, 0.1806], ["N", 0.8333, 0.1667, 0.1806], ["Ga", 0.0, 0.5, 0.2225], ["Ga", 0.1667, 0.8333, 0.2225], ["Ga", 0.0, 0.0, 0.2225], ["Ga", 0.1667, 0.3333, 0.2225], ["Ga", 0.3333, 0.6667, 0.2225], ["Ga", 0.3333, 0.1667, 0.2225], ["Ga", 0.5, 0.5, 0.2225], ["Ga", 0.6667, 0.8333, 0.2225], ["Ga", 0.5, 0.0, 0.2225], ["Ga", 0.6667, 0.3333, 0.2225], ["Ga", 0.8333, 0.6667, 0.2225], ["Ga", 0.8333, 0.1667, 0.2225], ["N", 0.1667, 0.6667, 0.2362], ["N", 0.3333, 1.0, 0.2362], ["N", 0.1667, 0.1667, 0.2362], ["N", 0.3333, 0.5, 0.2362], ["N", 0.5, 0.8333, 0.2362], ["N", 0.5, 0.3333, 0.2362], ["N", 0.6667, 0.6667, 0.2362], ["N", 0.8333, 1.0, 0.2362], ["N", 0.6667, 0.1667, 0.2362], ["N", 0.8333, 0.5, 0.2362], ["N", 0.0, 0.8333, 0.2362], ["N", 1.0, 0.3333, 0.2362], ["H", 0.3333, 1.0, 0.258], ["H", 0.1667, 0.1667, 0.258], ["H", 0.3333, 0.5, 0.258], ["H", 0.5, 0.8333, 0.258], ["H", 0.6667, 0.6667, 0.258], ["H", 0.6667, 0.1667, 0.258], ["H", 0.8333, 0.5, 0.258], ["H", 0.0, 0.8333, 0.258], ["H", 1.0, 0.3333, 0.258], ["O", 0.8183, 0.1442, 0.961], ["Y", 0.0234, 0.2037, 0.7896], ["Y", 0.6646, 0.2076, 0.7672], ["O", 0.1284, 0.318, 0.9565], ["Y", 0.4735, 0.64, 0.8563], ["O", 0.9541, 0.9949, 0.6996], ["Y", 0.0061, 0.8297, 0.9316], ["O", 0.9834, 0.4956, 0.6414], ["O", 0.8461, 0.1822, 0.6413], ["O", 0.0686, 0.5334, 0.9051], ["O", 0.5321, 0.9703, 0.7823], ["O", 0.6662, 0.3758, 0.6987], ["O", 0.6088, 0.563, 0.9011], ["Ta", 0.3152, 0.4711, 0.6679], ["Y", 0.4875, 0.3221, 0.8826], ["O", 0.4776, 0.4314, 0.8447], ["O", 0.3354, 0.1431, 0.6393], ["O", 0.8581, 0.6658, 0.8163], ["Y", 0.136, 0.1978, 0.918], ["O", 0.9631, 0.5024, 0.7004], ["O", 0.6013, 0.8958, 0.712], ["Y", 0.5506, 0.6557, 0.7313], ["O", 0.1675, 0.9425, 0.8219], ["Y", 0.4393, 0.5614, 0.9269], ["O", 0.8445, 0.1706, 0.7617], ["O", 0.1532, 0.3927, 0.6926], ["O", 0.7093, 0.6578, 0.6987], ["O", 0.9744, 0.2419, 0.8994], ["O", 0.4866, 0.1132, 0.7394], ["Y", 0.6866, 0.4734, 0.9357], ["O", 0.5237, 0.4529, 0.7493], ["O", 0.7008, 0.0896, 0.8499], ["Y", 0.5141, 0.946, 0.8781], ["O", 0.2464, 0.5075, 0.8446], ["O", 0.7129, 0.4136, 0.8778], ["O", 0.1787, 0.3357, 0.6395], ["O", 0.4236, 0.6326, 0.6914], ["Y", 0.7874, 0.6465, 0.8615], ["O", 0.5051, 0.6329, 0.8062], ["Ta", 0.7719, 0.9851, 0.9391], ["O", 0.5058, 0.2269, 0.9229], ["O", 0.6585, 0.3344, 0.6398], ["Ta", 0.3165, 0.9969, 0.6619], ["O", 0.6787, 0.8347, 0.6429], ["O", 0.4016, 0.3792, 0.686], ["O", 0.3351, 0.9137, 0.9069], ["O", 0.7061, 0.7941, 0.8537], ["O", 0.3192, 0.3703, 0.8977], ["O", 0.1069, 0.1037, 0.87], ["Y", 0.4632, 0.2781, 0.7187], ["O", 0.4674, 0.5117, 0.6378], ["Y", 0.8112, 0.3267, 0.6685], ["Y", 0.2341, 0.3024, 0.845], ["Y", 0.9564, 0.3636, 0.9377], ["O", 0.0337, 0.0443, 0.7592], ["Y", 0.6901, 0.2741, 0.8413], ["O", 0.7026, 0.9779, 0.9034], ["O", 0.4168, 0.7086, 0.8981], ["O", 0.478, 0.0099, 0.9612], ["O", 0.2818, 0.0701, 0.6967], ["O", 0.5274, 0.4844, 0.9603], ["O", 0.8658, 0.1998, 0.7014], ["O", 0.0569, 0.5508, 0.962], ["Y", 0.6189, 0.4846, 0.6628], ["O", 0.5962, 0.2896, 0.8018], ["O", 0.2693, 0.3287, 0.7988], ["O", 0.3546, 0.6502, 0.9594], ["Y", 0.5083, 0.8275, 0.6673], ["Y", 0.9918, 0.372, 0.7308], ["Y", 0.1162, 0.657, 0.6711], ["Y", 0.8426, 0.5849, 0.7224], ["Y", 0.6455, 0.8619, 0.8023], ["O", 0.006, 0.7655, 0.6933], ["O", 0.3854, 0.6843, 0.7526], ["Y", 0.3503, 0.914, 0.8116], ["O", 0.2991, 0.1446, 0.9635], ["O", 0.1951, 0.0318, 0.9159], ["Y", 0.0874, 0.939, 0.7238], ["O", 0.8389, 0.4307, 0.7555], ["O", 0.1707, 0.8465, 0.6412], ["Y", 0.0065, 0.1764, 0.6678], ["O", 0.3257, 0.8511, 0.6899], ["O", 0.7128, 0.8204, 0.7606], ["O", 0.8413, 0.6693, 0.9583], ["O", 0.1858, 0.8496, 0.9578], ["Y", 0.1839, 0.961, 0.8692], ["O", 0.8765, 0.9902, 0.8122], ["O", 0.4364, 0.1067, 0.8601], ["Y", 0.9669, 0.5648, 0.7923], ["Y", 0.872, 0.0472, 0.8591], ["Y", 0.8153, 0.007, 0.7316], ["Y", 0.2372, 0.7002, 0.9295], ["Y", 0.2838, 0.5706, 0.7923], ["O", 0.9787, 0.7786, 0.8866], ["Y", 0.5019, 0.4308, 0.7966], ["O", 0.9981, 0.0076, 0.6404], ["O", 0.7529, 0.3556, 0.9614], ["O", 0.9405, 0.9861, 0.9369], ["Y", 0.0397, 0.4265, 0.8639], ["O", 0.0829, 0.423, 0.7744], ["O", 0.904, 0.432, 0.831], ["Ta", 0.3655, 0.056, 0.9376], ["O", 0.3081, 0.6436, 0.644], ["O", 0.1971, 0.7099, 0.7979], ["O", 0.8065, 0.6437, 0.6393], ["O", 0.018, 0.2465, 0.8366], ["Y", 0.8622, 0.8215, 0.6663], ["O", 0.4751, 0.9937, 0.6434], ["O", 0.6589, 0.829, 0.9605], ["Y", 0.9734, 0.8714, 0.7941], ["O", 0.4468, 0.8252, 0.8388], ["O", 0.9885, 0.7523, 0.756], ["Y", 0.4307, 0.8854, 0.7353]]}, "definitions": "The barrier for holes is the channel's valence edge less the insulator's, and that for electrons is the insulator's conduction edge less the channel's. By our own rule, the glass's valence edge passes over one filled level for every 20 anions, which in oxides usually puts it 0.2 to 0.7 eV under the highest, and with nitrogen can put it further. Its conduction edge passes over up to as many empty levels that are spread over fewer than ten atoms.", "run_times": ["r²SCAN and HSE06 on the channel's crystal (4 atoms): 11 s on 16 vCPUs (Intel Xeon).", "melt, quench and vibrations of the glass with PET-MAD, 6 runs (99 atoms): 1,136 to 1,350 s each on 4 vCPUs (AMD EPYC, Intel Xeon).", "r²SCAN relaxation of the glass in the DFT code, 6 runs (99 atoms): 85 to 481 s each on 16 vCPUs (AMD EPYC, Intel Xeon).", "levels of the glass in the DFT code, once with HSE06 and twice with dielectric-dependent PBE0, 6 runs (99 atoms): 173 to 335 s each on 16 vCPUs (AMD EPYC).", "melt and quench of the insulator on the channel with PET-MAD, 10 runs (281 atoms): 1,402 to 5,610 s each on 16 vCPUs (AMD EPYC).", "r²SCAN relaxation of the stack in the DFT code, 10 runs (371 atoms): 332 to 709 s each on 16 vCPUs (AMD EPYC, Intel Xeon)."]}